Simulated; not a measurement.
{"formula": "Sr2Co4GaSi3", "space_group": "P4mm", "property": "magnetic ground state among collinear orders", "method": {"name": "r²SCAN", "program": "dft", "known_error": "On metals of V to Ni other than oxides and halides in our tests, it told rightly whether a magnet has a net moment or is an antiferromagnet in 82 of 96, made strong magnets' net moments 14% too large on average, and gave moments to 13 of 22 that have no magnetic order. Its competing phases and elements may have used any of our builds. Put on one zero, their energies agreed within 0.13 meV per atom in nine of ten, but about one magnetic run in fifty ended in another state."}, "notes": ["r²SCAN puts the magnetic metals Cr, Fe and Co too low in energy beside many of their compounds, so one that has been made can seem unstable, most of all where that element is among its competing phases."], "structure": {"cell": {"a": 3.949, "c": 10.806}, "sites": [["Sr", "1a", 0, 0, 0], ["Sr", "1b", 0.5, 0.5, 0.501], ["Co", "2c", 0.5, 0, 0.2433], ["Co", "2c", 0.5, 0, 0.7493], ["Ga", "1a", 0, 0, 0.3583], ["Si", "1a", 0, 0, 0.648], ["Si", "1b", 0.5, 0.5, 0.1515], ["Si", "1b", 0.5, 0.5, 0.8492]], "relaxed_in": "r²SCAN", "starting_structure": "a calculated one, made by putting other elements into a structure from the Materials Project or the Crystallography Open Database and relaxing it with the learned potential PET-OMat"}, "values": {"magnetic_order": "none", "kind_of_order_is_decided_in_this_method": true, "net_moment_μB_per_formula_unit": 0.0}, "ground_state": {"method": "r²SCAN", "program": "dft", "energy_above_hull_meV_per_atom": 50}, "notes_on_the_results": {"notes": ["No lower state came from starting with parallel or opposed spins."]}}